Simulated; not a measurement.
{"property": "XPS core-level shifts at a defect", "host": "hexagonal La₂O₃", "formula": "La2O3", "space_group": "P-3m1", "defect": "N on a site of O next to a vacancy of O", "symbol": "N_O–v_O(+1)", "charge": 1, "series": ["Core-level shifts of N in hexagonal La₂O₃"], "method": "Every value is calculated by DFT, and not measured, in the plane-wave PAW program VASP 6.6.1. The cell has 120 sites, on a lattice from r²SCAN in our DFT code, with one mean-value k-point, a cutoff of 410 eV and the PAW files La, N and O. The start is the lowest state of this charge in an earlier search of many sites, shapes and spins, in r²SCAN and HSE06. Its relaxation is in the meta-GGA r²SCAN, as a closed shell. That state's bonds, charges and core levels are used to choose at most three atoms, within 5.5 Å of the defect. On that structure, r²SCAN, the screened hybrid HSE06 and the GGA PBEsol give each one's binding energy as the difference of two total energies (ΔSCF), without and with a whole core hole. Its electron leaves the cell, the valence electrons relax, and the atoms and the other core electrons are held. The hole has no spin, and there is no spin–orbit coupling. Such an energy holds a constant of the PAW file, so only its shift is given, from a reference in the same supercell. Our own code aligns each cell with the perfect one by its far atoms' core levels, and takes out the potential of a charged defect's images, as Kumagai and Oba's point charges (Phys. Rev. B 89, 195205) in the crystal's calculated static permittivity. Bader charges are from critic2, with the smooth valence density summed in the whole density's basins, so they can differ from all-electron ones. The warm-ups start from neutral atoms' density, which in a charged cell draws a harmless warning from VASP's mixer (BRMIX).", "definitions": "A positive shift is to a higher binding energy. It's that between two peaks of one sample, with one Fermi level, in the limit of few defects. A defect that moves the Fermi level also moves all the peaks together, which isn't counted. A charged defect's own potential is counted, with no screening by free carriers or by a nearby defect of the other sign. The initial-state part is from the Kohn–Sham core level in the ground state, and the screening part is the rest, which is negative where the electrons screen the hole better than at the reference. The final state is the one that an SCF with a closed shell reached, and there are no satellites, widths or intensities. Few atoms lie beside a dilute defect, so a shift doesn't show that its peak could be seen. A small v is a vacancy.", "lab_check": "This method missed its lab check, whose mark was a mean miss of 25%. On 36 shifts of a host's atom with one or two known bonds changed, r²SCAN's mean miss was 0.63 eV, or 56% of the measured shifts' mean size (59% in HSE06 and 52% in PBEsol). Of the 34 that were measured at 0.3 eV or more, it gave 33 the right sign and 1 almost no shift, but it gave the smaller shift of Si–H in silicon the wrong sign. All are lines of O, C, Si, Ge or As, so no metal's line was checked, and none was measured at a lone defect in a bulk crystal. They are of the same bond at a surface, at an interface or in a film, where its strain, screening and charge differ. Our shift was too large in 13 of the 14 where our defect was charged (mostly O–H), and too small in 15 of the 22 where it was neutral. On 6 shifts between two forms of a guest, mostly in heavily doped or implanted samples, r²SCAN's mean miss was 2.55 eV (89%), with every sign right. Most of that miss is from two shifts in SiO₂ between forms of opposite charge, which it made about 2.5 times too large.", "known_error": "In our tests in r²SCAN, a cell about twice as large moved 35 shifts at 16 charged defects by a mean 0.02 eV (1.5% of their mean size) and at most 0.08, and 12 shifts at 6 neutral ones by a mean 0.04 eV (6%) and at most 0.15, at a deep defect in silicon. A cutoff of 600 eV with harder PAW files for the light elements moved 20 shifts by a mean 0.01 eV (0.7%). Like atoms' core levels in the perfect cells differ by up to 0.04 eV, and mostly by under 0.01, so a shift of under 0.1 eV means little. Searching 61 defects again, with three times the random moves, found a lower state at 7 of their 183 stable charges (4%).", "lines": [{"line": "N 1s", "atom": "N1", "which": "the defect's own N", "neighbours_in_r²SCAN": "6 La at 2.51 to 2.98 Å and 2 O at 3.16 Å", "Bader_charge_in_r²SCAN_e": -1.81, "against": "the line of N_O(-1) in the same crystal", "shift_eV": {"r²SCAN": 0.18, "HSE06": 0.26, "PBEsol": 0.2}, "agreement_between_methods": "The three methods agree on the sign. They span 0.08 eV, or 38% of their mean size.", "parts_in_r²SCAN_eV": {"initial_state": 0.41, "screening": -0.23}, "alignment_and_images_included_in_r²SCAN_eV": 0.17, "reference_sites_in_r²SCAN": [{"neighbours": "4 La at 2.33 to 2.39 Å and 3 O at 2.96 to 2.97 Å", "Bader_charge_e": -1.7}]}, {"line": "O 1s", "atom": "O19", "which": "of the O at and around the defect, the one with the largest initial-state shift, which is on or near a site of its own, 5.0 Å from the nearest part of the defect", "neighbours_in_r²SCAN": "6 La at 2.49 to 2.82 Å", "Bader_charge_in_r²SCAN_e": -1.42, "against": "the line of O on the same kind of site in the perfect crystal", "no_value": {"r²SCAN": "With the core hole, the electrons didn't pass our tests of convergence."}}], "structure_in_r²SCAN": {"shape": "One N lies 0.31 Å from a 6-fold site of O, with 6 La at 2.51 to 2.98 Å and 2 O at 3.16 Å. A 4-fold site of O is empty, 2.83 Å from the N. The empty site of O is of kind 2 of 2, which has 4 La at 2.37 to 2.45 Å in the perfect crystal. The site of O that holds N is of kind 1 of 2, which has 6 La at 2.73 Å in the perfect crystal.", "largest_force_eV_per_Å": 0.03, "triplet_above_the_closed_shell_at_this_structure_and_k_point_eV": 2.6, "nearest_and_most_shifted_atoms": {"columns": "atom, x, y and z (Å from the defect's middle), Bader charge (e), and initial-state shift (eV; La 3d, N 1s and O 1s) from its own site in the perfect crystal, or for one of the defect's own atoms from its reference", "rows": ["N1 0.000 -1.030 0.970 -1.81 +0.41", "La2 -2.056 -0.193 -0.209 +2.01 -0.17", "La3 2.056 -0.193 -0.209 +2.01 -0.17", "La4 0.000 3.434 -0.204 +2.06 +0.12", "O5 0.000 3.113 -2.575 -1.38 +0.20", "La6 0.000 0.980 2.678 +2.06 -0.18", "O7 1.811 -0.016 -2.610 -1.38 +0.15", "O8 -1.811 -0.016 -2.611 -1.38 +0.15", "La9 0.000 -3.414 -0.316 +2.06 -0.01", "La10 0.000 1.031 -3.699 +2.06 -0.09", "O11 1.826 2.121 1.024 -1.44 +0.19", "O12 -1.825 2.121 1.024 -1.44 +0.19", "La13 -2.005 -2.374 2.711 +2.06 +0.03", "La14 2.005 -2.374 2.712 +2.06 +0.03", "O15 -2.033 -2.419 -1.004 -1.35 +0.06", "O16 2.033 -2.419 -1.004 -1.35 +0.06", "O17 -3.927 -1.230 1.154 -1.43 +0.21", "O18 3.928 -1.230 1.154 -1.43 +0.21", "O19 0.000 5.533 1.129 -1.42 +0.24", "La20 0.000 -5.738 2.680 +2.09 +0.18"]}, "references": {"N_O(-1)": "One N lies on a 4-fold site of O, with 4 La at 2.33 to 2.39 Å and 3 O at 2.96 to 2.97 Å. The site of O that holds N is of kind 2 of 2, which has 4 La at 2.37 to 2.45 Å in the perfect crystal."}, "primitive_cell_Å": ["3.9352 0.0000 0.0000", "-1.9676 3.4080 0.0000", "0.0000 0.0000 6.1270"], "supercell_matrix": [[2, 4, 0], [2, -2, 0], [-1, -2, -2]], "nearest_image_Å": 13.6}, "run_times": ["r²SCAN relaxation in VASP, with core levels and a triplet's single point, 2 runs (119 to 120 atoms): 2,746 to 3,384 s each on 16 vCPUs (AMD EPYC).", "r²SCAN relaxation of the perfect cell in VASP, with core levels (120 atoms): 1,021 s on 16 vCPUs (AMD EPYC).", "r²SCAN single points without a core hole and with each, in VASP, from a semilocal warm-up, 3 runs (119 to 120 atoms): 2,306 to 4,636 s each on 16 vCPUs (AMD EPYC).", "HSE06 single point without a core hole, in VASP, from a semilocal warm-up, 3 runs (119 to 120 atoms): 1,325 to 1,885 s each on 16 vCPUs (AMD EPYC, Intel Xeon).", "HSE06 single point with a core hole, in VASP, from a semilocal warm-up, 4 runs (119 to 120 atoms): 1,027 to 2,114 s each on 16 vCPUs (AMD EPYC, Intel Xeon).", "PBEsol single points without a core hole and with each, in VASP, from a semilocal warm-up, 3 runs (119 to 120 atoms): 423 to 1,007 s each on 16 vCPUs (AMD EPYC).", "PBEsol single point without a core hole, in VASP, from a semilocal warm-up (120 atoms): 292 s on 16 vCPUs (AMD EPYC).", "r²SCAN single point in VASP, and its Bader charges in critic2, 3 runs (119 to 120 atoms): 481 to 1,645 s each on 16 vCPUs (AMD EPYC)."]}